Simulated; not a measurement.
{"material": "amorphous Hf₉₀Ba₁₀ oxide", "family": "amorphous high-κ oxides", "design": {"base": "Hf", "second": "Ba", "second_percent": 10, "third": null, "third_percent": 0, "fourth": null, "fourth_percent": 0, "nitrogen": 0}, "nominal_atomic_percent": {"Ba": 3.45, "Hf": 31.03, "O": 65.52}, "method": "The learned potential PET-MAD-S 1.6 cooled 6 melts of about 100 atoms (starting temperature 4200 to 4400 K) at 93 to 98 K/ps, with its pressure corrected to DFT's, to 45% of their starting temperature, and then to 300 K in a few ps. r²SCAN+rVV10 then relaxed each glass's atoms and volume at 0 K. Springs kept the hot anions from pairing. So fast a quench leaves more disorder than a real glass has, and the composition may really crystallise or unmix. VASP then calculated the cells in r²SCAN+rVV10 at one k-point, without spin. A cell counts as relaxed if no force is over 0.15 eV/Å. A learned potential proposes how the ions follow a strain or a field, and directions in which it slides are pinned. That can leave one cell's modulus a fifth too high. The moduli are Voigt's averages, an upper bound. Neighbours are counted within 1.32 times the cation's usual distance to its three nearest anions, and their means are over the cations. The mean bond length averages each kind of bond's median. The formation energy is from the elements' crystals and molecules, whose runs had their own cutoff and k-meshes, with no correction. The electrons' responses are plain r²SCAN's. The spectrum is of independent electrons on a finer mesh, with the empty bands raised by HSE06's shift. Tauc's line is fitted where α is 30,000 to 200,000 per cm, and no gap is given where it ends well below the cells' lowest transitions. The index is at 633 nm, from ε∞ in a finite field, with that spectrum's dispersion.", "check_against_measurements": {"summary": "Against measurements on dense films and bulk glasses of oxides and oxynitrides, this method's mean error, and its root-mean-square error in a change, were: density 1% low and 5% (45 cases); Young's modulus 18% low and 21% (29 cases); index 1% high and 3% (34 cases); dielectric constant κ 3% low and 37% (76 cases); Tauc gap 13% low and 23% (31 cases, and 1 with no value). Over amorphous materials of all sorts, they were 1% high and 2% for 50 bond lengths, and 1% high and 13% for 53 coordination numbers. No formation energy or thermal conductivity was compared.", "properties": {"density": {"bar": "met", "least_change_taken_as_resolved": "12%"}, "Young's modulus": {"bar": "missed, with an error in a change of 21% (23% among films), against a bar of 11% and 64% for predicting no change", "least_change_taken_as_resolved": "26%"}, "refractive index": {"bar": "missed, with an error in a change of 4.1% among films, against a bar of 3.5% and 19% for predicting no change", "least_change_taken_as_resolved": "7%"}, "dielectric constant κ": {"bar": "missed, with an error in a change of 37% (45% among films), against a bar of 15% and 90% for predicting no change", "least_change_taken_as_resolved": "57%"}, "Tauc gap": {"bar": "missed, with an error in a change of 23%, against a bar of 9% and 39% for predicting no change", "least_change_taken_as_resolved": "26%"}, "mean bond length": {"bar": "missed, with an error in a change of 2.7% among films, against a bar of 2% and 22% for predicting no change", "least_change_taken_as_resolved": "4%"}, "mean coordination number": {"bar": "missed, with an error in a change of 13% (15% among films), against a bar of 10% and 69% for predicting no change", "least_change_taken_as_resolved": "17%"}}}, "density_g_per_cm3": {"mean": 8.836, "standard_error": 0.116, "cells": 6}, "youngs_modulus_gpa": {"mean": 126.971, "standard_error": 9.755, "cells": 5}, "refractive_index": {"mean": 2.027, "standard_error": 0.01, "cells": 4}, "static_dielectric_constant": {"mean": 16.744, "standard_error": 0.461, "cells": 4}, "tauc_gap_ev": {"mean": 5.522, "standard_error": 0.096, "cells": 4}, "mean_coordination": {"mean": 6.449, "standard_error": 0.107, "cells": 6}, "mean_bond_length_angstrom": {"mean": 2.194, "standard_error": 0.01, "cells": 6}, "formation_energy_ev_per_atom": {"mean": -3.695, "standard_error": 0.009, "cells": 6}, "reuss_lower_bound_on_youngs_modulus_gpa": 118.393, "neighbours": {"Ba": {"O": {"number": 8.333, "median_distance_angstrom": 2.842}}, "Hf": {"O": {"number": 6.237, "median_distance_angstrom": 2.096}}, "O": {"Ba": {"number": 0.445, "median_distance_angstrom": 2.842}, "Hf": {"number": 2.952, "median_distance_angstrom": 2.096}}}, "spectrum": {"note": "Near and below the gap it includes the defect states that so fast a quench leaves.", "photon_energy_ev": [4.5, 5.0, 5.5, 6.0, 6.5, 7.0, 7.5, 8.0, 8.5], "epsilon_2": [0.0, 0.0, 0.038, 0.332, 1.262, 2.608, 3.962, 4.897, 5.142]}, "notes_on_the_results": {"remarks": ["Cell 6 gave no elastic constants. They came out unstable, which this method's noise can cause.", "HSE06's highest filled and lowest empty levels at Γ, which may be a defect's, lie 5.54, 5.48, 5.04, 5.32 eV apart in the cells. It puts the six levels on each side of the gap 1.09 eV further apart, on average, than r²SCAN does.", "Tauc's line is fitted to the cells' mean r²SCAN spectrum of independent electrons, raised by that much, where α is 30,000 to 200,000 cm⁻¹. α first reaches 10,000 cm⁻¹ at 5.65 eV and 100,000 cm⁻¹ at 6.35 eV.", "The cells' own indices are 2.007, 2.023, 2.055, 2.022, and those cells' mean density is 8.713 g/cm³."]}, "run_times": ["melt and quench on the learned potential PET-MAD-S 1.6 (with VASP's single points, to correct its pressure), 6 runs (99 to 101 atoms): 4,595 to 8,691 s each on 4 vCPUs (AMD EPYC, Intel Xeon).", "r²SCAN+rVV10 relaxation in VASP, 6 runs (99 to 101 atoms): 330 to 682 s each on 16 vCPUs (AMD EPYC, Intel Xeon).", "r²SCAN response to a field in VASP, 4 runs (99 to 101 atoms): 1,057 to 2,703 s each on 16 vCPUs (AMD EPYC, Intel Xeon).", "r²SCAN+rVV10 force constants in VASP, 4 runs (99 to 101 atoms): 780 to 1,183 s each on 16 vCPUs (AMD EPYC, Intel Xeon).", "r²SCAN+rVV10 elastic constants in VASP, 5 runs (99 to 101 atoms): 961 to 1,916 s each on 16 vCPUs (AMD EPYC, Intel Xeon).", "HSE06 levels in VASP, 4 runs (99 to 101 atoms): 208 to 614 s each on 16 vCPUs (AMD EPYC, Intel Xeon).", "r²SCAN optical spectrum in VASP, 4 runs (99 to 101 atoms): 631 to 825 s each on 16 vCPUs (AMD EPYC, Intel Xeon).", "r²SCAN+rVV10 elastic constants in VASP, with no result: 1,614 s on 16 vCPUs (AMD EPYC)."]}